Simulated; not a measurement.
{"formula": "Ba3Pd2Al9", "space_group": "Immm", "property": "relaxed structure and formation energy", "method": {"name": "r²SCAN", "program": "dft", "known_error": "On alloys and other crystals with few anions or none in our tests, it missed measured formation enthalpies by 0.05 eV per atom and volumes by 1.5% on average. Its competing phases and elements may have used any of our builds. Put on one zero, their energies agreed within 0.13 meV per atom in nine of ten, but about one magnetic run in fifty ended in another state."}, "notes": ["A learned potential took the relaxation's first steps, and DFT finished it. No distortion of lower symmetry was looked for, except any that an order of spins or orbitals brings, so the crystal may be unstable against one.", "The hull is built from a list of measured and predicted phases of these elements, in the same method. Most of those were relaxed by a learned potential and then loosely by DFT, which in a few left the potential's cell as it was.", "In our tests the cohesive energies of 22 transition metals missed by 0.4 eV per atom on average, and a compound carries its elements' errors in proportion.", "The states at the Fermi level are averaged over about 0.1 eV.", "A label such as Ba1 counts that element's sites, in the structure's order.", "The formation energy is relative to bcc Ba, fcc Pd (ferromagnetic in r²SCAN, unlike the real metal; the moments lower that metal by about 10 meV per Pd atom) and fcc Al.", "Our list of phases has no other structure of this formula, so none was compared."], "structure": {"cell": {"a": 4.387, "b": 11.87, "c": 12.816}, "sites": [["Ba", "2a", 0, 0, 0], ["Ba", "4i", 0, 0, 0.2935], ["Pd", "4h", 0, 0.2205, 0.5], ["Al", "2d", 0.5, 0, 0.5], ["Al", "8l", 0, 0.3007, 0.1064], ["Al", "8l", 0, 0.3046, 0.317]], "relaxed_in": "r²SCAN", "before_relaxation": {"source": "a calculated one from the Alexandria database", "space_group": "Immm", "cell": {"a": 4.418, "b": 11.82, "c": 12.885}, "sites": [["Ba", "2a", 0, 0, 0], ["Ba", "4i", 0, 0, 0.2957], ["Pd", "4h", 0, 0.2206, 0.5], ["Al", "2d", 0.5, 0, 0.5], ["Al", "8l", 0, 0.2993, 0.1074], ["Al", "8l", 0, 0.3084, 0.3178]]}}, "values": {"formation_energy_eV_per_atom": -0.42, "energy_above_hull_meV_per_atom": 70, "cohesive_energy_eV_per_atom": 3.75, "band_gap_eV": 0.0, "states_at_fermi_level_per_eV_per_atom": 0.39, "unenhanced_sommerfeld_coefficient_mJ_per_K2_per_mol_of_atoms": 0.93, "density_g_per_cm3": 4.32, "volume_Å3_per_atom": 23.83, "magnetic_order": "none", "dimensions_of_bonding": 3, "is_polar": false, "nearest_neighbours_Å": {"Pd–Al": 2.55, "Al–Al": 2.7, "Ba–Al": 3.44, "Ba–Ba": 3.76}, "neighbours": {"Ba1": "4 Ba (2 at 3.76 and 2 at 4.39 Å), 12 Al (4 at 3.82 and 8 at 3.96 Å) and 4 Pd at 3.98 Å", "Ba2": "12 Al at 3.44 to 3.63 Å, 2 Pd at 3.72 Å and 1 Ba at 3.76 Å", "Pd": "8 Al (2 at 2.55, 4 at 2.60 and 2 at 3.41 Å) and 4 Ba (2 at 3.72 and 2 at 3.98 Å)", "Al1": "4 Al at 2.73 Å, 4 Pd at 3.41 Å and 4 Ba at 3.44 Å", "Al2": "2 Pd at 2.60 Å, 5 Al (1 at 2.70, 2 at 2.71 and 2 at 2.73 Å) and 3 Ba (2 at 3.47 and 1 at 3.82 Å)", "Al3": "1 Pd at 2.55 Å, 5 Al (1 at 2.70, 2 at 2.71 and 2 at 3.07 Å) and 5 Ba (2 at 3.49, 1 at 3.63 and 2 at 3.96 Å)"}, "lowest_mixture_of_other_formulas": [{"formula": "BaPd2Al5", "space_group": "Immm", "share_of_atoms": 0.571, "formation_energy_eV_per_atom": -0.636, "structure_is_from": "OQMD"}, {"formula": "Ba21Al40", "space_group": "P31m", "share_of_atoms": 0.396, "formation_energy_eV_per_atom": -0.298, "structure_is_from": "the Materials Project"}, {"formula": "BaAl4", "space_group": "I4/mmm", "share_of_atoms": 0.033, "formation_energy_eV_per_atom": -0.28, "structure_is_from": "the Materials Project"}], "energy_above_that_mixture_meV_per_atom": 70}, "notes_on_the_results": {"notes": ["No moments survive from a start with parallel spins."]}, "run_times": {"relaxation_and_ground_state": ["The learned potential PET-MAD, first guess at the structure, which DFT may not use (14 atoms): 12 s on 4 vCPUs (Intel Xeon).", "r²SCAN single point, 3 runs (14 atoms): from 6 s (96 k-points, light settings) to 13 s (96 k-points, spin-polarised, light settings) on 4 vCPUs (AMD EPYC), summing to 30 s.", "r²SCAN single point (14 atoms, 288 k-points): 7 s on 16 vCPUs (AMD EPYC).", "r²SCAN relaxation (14 atoms, 135 k-points, 6 steps): 12 s on 16 vCPUs (AMD EPYC).", "r²SCAN single point with band energies (14 atoms, 135 k-points, bands at 114 k-points): 23 s on 16 vCPUs (Intel Xeon).", "Together these used 14 vCPU-minutes."]}}